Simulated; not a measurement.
{"formula": "CsKGeSe3", "space_group": "C2/m", "property": "band gap", "method": {"name": "HSE06, without phonons or spin–orbit coupling, but for the values that name the coupling", "program": "dft", "known_error": "In our tests on 150 semiconductors to which it gave 1 to 4 eV, HSE06 missed the measured gap by 0.3 eV on average, and was up to about 1 eV too narrow in ionic ones."}, "notes": ["Coordinates of k are in the reciprocal axes of the conventional cell."], "values": {"band_gap_eV": 2.41, "gap_type": "indirect", "valence_top_at": "zone-boundary point k = (0, 0, 0.5)", "conduction_bottom_at": "zone-boundary point k = (1, 0, −0.5)", "least_direct_gap_eV": 2.53, "least_direct_gap_at": "zone-boundary point k = (1, 0, −0.5)", "band_gap_with_spin_orbit_eV": 2.38}, "structure": {"cell": {"a": 13.976, "b": 7.156, "c": 10.158, "beta": 126.86}, "sites": [["Cs", "4i", 0.1975, 0, 0.824], ["K", "4i", 0.415, 0, 0.6351], ["Ge", "4i", 0.1256, 0, 0.1925], ["Se", "4g", 0, 0.2496, 0], ["Se", "4i", 0.1212, 0, 0.4144], ["Se", "4i", 0.3118, 0, 0.2502]], "relaxed_in": "r²SCAN+rVV10", "starting_structure": "a calculated one from the Open Quantum Materials Database"}, "ground_state": {"method": "r²SCAN+rVV10", "program": "dft", "energy_above_hull_meV_per_atom": 1, "band_gap_eV": 1.8, "magnetic_order": "none"}, "notes_on_the_results": {"notes": ["The gap with spin–orbit coupling is HSE06's, less the 0.03 eV that the coupling takes from the gap in r²SCAN on this structure."]}, "run_times": {"this_property": ["HSE06 single point with band energies (12 atoms, 30 k-points, bands at 4 k-points): 35 s on 16 vCPUs (Intel Xeon).", "r²SCAN single point, 2 runs (12 atoms): 10 s (30 k-points) and 24 s (108 k-points) on 4 vCPUs (Intel Xeon).", "r²SCAN single point with band energies, 2 runs (12 atoms, 30 k-points): 13 s (bands at 73 k-points) and 14 s (bands at 38 k-points) on 16 vCPUs (Intel Xeon).", "r²SCAN+SOC single point with band energies (12 atoms, 30 k-points, with a search for the band edges over many further k-points): 25 s on 16 vCPUs (Intel Xeon).", "Together these used 25 vCPU-minutes.", "Of these, the runs added for a study of the band edges with spin–orbit coupling (methods run: r²SCAN, r²SCAN+SOC) used 16 vCPU-minutes.", "A calculation may also rest on runs that weren't added for it."]}}